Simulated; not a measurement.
{"formula": "Ho2Zn17", "space_group": "R-3m", "property": "core-level shift in X-ray photoemission", "of": {"line": "Ho 3d", "reference": "holmium, in space group 194"}, "method": {"name": "r²SCAN without spin–orbit coupling, with a core electron lifted to the Fermi level on one atom in a supercell of 38 atoms, and the valence electrons relaxed (ΔSCF). Our own script subtracts the reference crystal's result", "program": "VASP 6.6.1", "known_error": "We have set no line of Ho against a measurement, and it may miss by more than other elements' did. In our tests on 43 lines of metals it missed the measured shifts by 0.3 eV on average, and Pd's and Pt's in intermetallics were about 0.6 too high."}, "notes": ["The 4f shell of Ho is frozen as in the trivalent ion, so it neither screens a hole nor couples to it. A real line is a multiplet, and lies several eV away if the ion has another valence.", "A positive shift is a higher binding energy than the reference's. The initial-state part is from the level's depth in the ground state, and the screening part is positive where the hole is screened less well than in the reference. Satellites, vibrations and surfaces are left out.", "The level's depth is from the crystal's own cell, and the screening part from two runs of the supercell with the same settings, with the hole and without. There the hole's atom is a species of its own, and the others may have softer PAW files.", "The reference was calculated at its structure as relaxed in r²SCAN.", "The remaining notes are on the crystal's structure and ground state.", "Ho is calculated as trivalent, with its 4f electrons held in the core, so their moment and levels are left out. Its PAW file is pslibrary's, regenerated with an added f projector that was set by agreement with VASP."], "structure": {"cell": {"a": 8.827, "c": 12.944}, "sites": [["Ho", "6c", 0, 0, 0.335], ["Zn", "6c", 0, 0, 0.0994], ["Zn", "9d", 0.5, 0, 0.5], ["Zn", "18f", 0.2967, 0, 0], ["Zn", "18h", 0.1622, 0.8378, 0.4862]], "relaxed_in": "r²SCAN", "starting_structure": "a measured one from the Crystallography Open Database"}, "values": {"binding_energy_shift_eV": 0.57, "initial_state_part_eV": 0.29, "screening_part_eV": 0.29, "counted_from": "the Fermi level", "reference_counted_from": "the Fermi level"}, "ground_state": {"method": "r²SCAN", "program": "our DFT code", "energy_above_hull_meV_per_atom": 0, "magnetic_order_without_4f_moments": "none"}, "notes_on_the_results": {"notes": ["Only the shift is given, since we have no measured line of the reference to set a scale."]}, "run_times": {"this_property": ["VASP, r²SCAN ground state with its core levels, 2 runs: 33 s (2 atoms, 4,332 k-points) and 5.6 min (19 atoms, 400 k-points) on 16 vCPUs (AMD EPYC).", "VASP, r²SCAN ΔSCF core-level binding energy from a ground state and a core-hole run, 2 runs: 9.5 min (36 atoms, 3×3×3 k-mesh) and 13 min (38 atoms, 50 k-points) on 16 vCPUs.", "Together these used 7.6 vCPU-hours.", "Its runs, timed or not, include those on its reference."]}}